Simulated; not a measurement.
{"formula": "Rh3ZnIn3", "space_group": "R-3m", "property": "surface energy and work function", "of": {"face": "(0 1 -1 2)", "termination": "half a plane of RhZnIn, with Rh2In2 at 1.29 Å beneath it as cut"}, "method": {"name": "r²SCAN on a slab", "program": "dft", "known_error": "In our r²SCAN tests, work functions were 0.2 eV too low on average and up to 0.7 (37 faces of 16 crystals), and five elements' mean surface energies within 21% of measurement; compounds' are untested."}, "notes": ["The surface stress is rough: in our test on one face of a metal, it went from 0.8 to 1.9 N/m with the mesh and the thickness.", "The cut leaves half of one plane on each side, and a face that ends in a whole plane can have very different values.", "The slab is bare and stoichiometric. A learned potential (PET-OMat) chose its cut and starting positions, from which r²SCAN relaxed it. A reconstruction may have been missed, and no other thickness was tried."], "caution": "Some of these results are doubtful; see the notes after them.", "structure": {"cell": {"a": 8.815, "c": 5.479}, "sites": [["Rh", "9d", 0.5, 0, 0.5], ["Zn", "3a", 0, 0, 0], ["In", "9e", 0.5, 0, 0]], "relaxed_in": "r²SCAN", "starting_structure": "a calculated one from the Alexandria database", "slab": {"atoms": 56, "thickness_A": 10.3, "surface_cell": {"a": 5.41, "b": 17.63, "gamma": 90.0}}}, "values": {"surface_energy_J_per_m2": 1.3, "work_function_eV": 4.33, "tensile_surface_stress_averaged_over_directions_N_per_m": 1.8, "outer_atoms_move_out_from_slab_middle_A": {"Rh": -0.29, "Zn": -0.41, "In": 0.08}}, "ground_state": {"method": "r²SCAN", "program": "dft", "energy_above_hull_meV_per_atom": 38, "magnetic_order": "ferromagnetic"}, "notes_on_the_results": {"notes": ["The slab loses the crystal's weak moments, of up to 0.16 μB, so its energy is counted from the crystal without them. A run can lose moments even where they would lower its energy, so a slab with moments may be lower.", "The cut breaks 21.0 Rh–In (2.70 to 2.74 Å), 8.4 In–In (3.13 Å), 8.4 Rh–Rh (3.13 Å), 8.4 Zn–In (3.13 Å) and 4.2 Rh–Zn (2.70 Å) bonds per nm², for the two new faces together.", "Another cut of this face gives 1.32 J/m², as the mean of its two sides.", "Another cut of this face gives 1.32 J/m².", "The remaining notes are on the crystal's structure and ground state.", "DFT often gives a metal weak moments that the real one lacks, so this one's may not be real."]}, "run_times": {"this_property": ["The learned potential PET-OMat, first guess at the structure, which DFT may not use (7 atoms): 15 s on 4 vCPUs (AMD EPYC).", "The learned potential PET-OMat, screening and relaxations of candidate slabs, 3 runs (at most 96 atoms): from 40 s (1 face) to 2.7 min (12 faces) on 16 vCPUs (AMD EPYC), summing to 4.1 min.", "r²SCAN relaxation in a fixed cell, 10 runs (spin-polarised, cell with vacuum): from 47 s (21 atoms, 49 k-points, 5 steps) to 3.8 min (56 atoms, 21 k-points, 4 steps) on 16 vCPUs, summing to 18 min.", "r²SCAN single point, 10 runs: from 20 s (7 atoms, 1,500 k-points, spin-polarised) to 4.8 min (56 atoms, 40 k-points, cell with vacuum) on 16 vCPUs, summing to 17 min.", "r²SCAN single point, 3 runs (7 atoms): from 77 s (1,500 k-points) to 2.7 min (1,820 k-points) on 4 vCPUs (Intel Xeon), summing to 6.2 min.", "Together these used 11 vCPU-hours.", "These runs were for 5 cuts of its faces together."]}}